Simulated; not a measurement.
{"formula": "As2Se3", "space_group": "C2/m", "property": "band gap under pressure", "method": {"name": "r²SCAN+rVV10, from cells of slightly less and more volume with the shape and atoms relaxed, at 0 K", "program": "dft", "known_error": "In our tests of r²SCAN on nine mostly stiff crystals without moments, the gap's dE/d ln V was on average 1.0 eV from the measured one and its dE/dP 7 meV per GPa, though a soft crystal's error per GPa can be many times that."}, "notes": ["Its molecules, chains or layers are only weakly bound to one another, so the modulus, and any slope per GPa, is rough.", "The remaining notes are on the crystal's structure and ground state.", "The measured crystal that matches it was made under high pressure, and may be only metastable at normal pressure.", "A real form can lie above another if it is made at high pressure or temperature. DFT can also misrank two forms, as r²SCAN puts rutile above anatase, and hcp Co above bcc."], "caution": "Some of these results are doubtful; see the notes after them.", "values": {"gap_slope_with_pressure_meV_per_GPa": null, "gap_slope_with_log_volume_eV": null, "least_direct_gap_slope_with_log_volume_eV": 0.36, "hydrostatic_bulk_modulus_GPa": 24.0}, "measured": ["Measured on As2Se3 (amorphous): bulk modulus 14.37 GPa (298 K, adiabatic).", "Measured on As2Se3 (amorphous): bulk modulus 14.038 GPa (298 K, isothermal, ultrasonic interferometry)."], "structure": {"cell": {"a": 13.679, "b": 3.734, "c": 9.502, "beta": 94.74}, "sites": [["As", "4i", 0.1154, 0, 0.4328], ["As", "4i", 0.2955, 0, 0.8623], ["Se", "4i", 0.1309, 0, 0.9661], ["Se", "4i", 0.2728, 0, 0.3346], ["Se", "4i", 0.4665, 0, 0.7111]], "relaxed_in": "r²SCAN+rVV10", "starting_structure": "a measured one from the Crystallography Open Database"}, "ground_state": {"method": "r²SCAN+rVV10", "program": "dft", "energy_above_hull_meV_per_atom": 14, "band_gap_eV": 0.77, "magnetic_order": "none"}, "notes_on_the_results": {"notes": ["With 2% less and more volume (steps of 0.02 in ln V), and the shape and atoms relaxed, the pressure changes by +0.52 and −0.44 GPa, which is a bulk modulus of 24.0 GPa. Each 1% of volume changes a by 0.54%, b by 0.06% and c by 0.38%, and the angles too.", "The r²SCAN+rVV10 gap changes by −6 meV when squeezed and by −13 meV when stretched. Those make no single slope, as the bottom of the conduction bands moves to another k-point when stretched. The squeezed side alone gives a dE/d ln V of 0.29 eV and the stretched side −0.63, and neither counts as a result.", "The least direct gap changes by −8 meV when squeezed and by +6 meV when stretched, so its dE/d ln V is 0.36 eV and its dE/dP is −15.2 meV per GPa.", "A slope of under 1 eV in the volume is within the method's error, so even its sign is unsure.", "The remaining notes are on the crystal's structure and ground state.", "The crystal lies 14 meV per atom above another structure of this formula, a measured one (COD 9011471) in space group P2_1/c, whose strongest bonds, judged by their lengths, form layers.", "At its size, the gap in r²SCAN+rVV10 is typically 20 to 40% too narrow, by our tests, and can be under half the real one."]}, "run_times": {"this_property": ["r²SCAN+rVV10 relaxation in a fixed cell, 9 runs (10 atoms, 160 k-points): from 18 s (3 steps) to 73 s (7 steps) on 16 vCPUs (AMD EPYC), summing to 5.0 min.", "r²SCAN+rVV10 single point with band energies, 3 runs (10 atoms, 108 k-points, bands at 54 k-points): 6 to 9 s each on 16 vCPUs (AMD EPYC), summing to 22 s.", "Together these used 86 vCPU-minutes."]}}